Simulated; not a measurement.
{"formula": "Ti6In2CO", "space_group": "Fm-3m", "property": "electric field gradients and quadrupole couplings", "method": {"name": "r²SCAN", "program": "dft", "known_error": "In our tests on 74 crystals, none a known magnet or with a U, 83 quadrupole couplings lay typically 10% from the measured ones, but small ones can be far off, and in four salts with nearly degenerate d orbitals Fe's Mössbauer splittings were mostly 1.6 to 3 times too large."}, "notes": ["The gradients are for atoms at rest. Vzz is the tensor's principal value of largest size. A coupling is the size of eQVzz/h, for the isotope's tabulated quadrupole moment Q (Stone, IAEA, INDC(NDS)-0833, 2021).", "Spin–orbit coupling is left out, which can move the gradients at and beside In. In our tests it moved some heavy elements' by next to nothing, and Bi's in Bi₂Se₃ by over half."], "caution": "Some of these results are doubtful; see the notes after them.", "structure": {"cell": {"a": 8.44}, "sites": [["Ti", "24e", 0.2495, 0, 0], ["In", "8c", 0.25, 0.25, 0.25], ["C", "4a", 0, 0, 0], ["O", "4b", 0.5, 0.5, 0.5]], "relaxed_in": "r²SCAN", "starting_structure": "a calculated one from the Alexandria database"}, "values": {"sites": {"Ti": {"Vzz_1e21_V_per_m2": -7.7, "asymmetry": 0.0, "Vzz_axis": "along ⟨100⟩ (along its bonds to C and O)", "isotope": "49Ti", "quadrupole_coupling_size_MHz": 46.0, "highest_NQR_line_MHz": 9.85}, "In": {"Vzz_1e21_V_per_m2": -0.48, "asymmetry": 0.22, "isotope": "115In", "quadrupole_coupling_size_MHz": 8.92, "highest_NQR_line_MHz": 1.48}, "C": {"Vzz_1e21_V_per_m2": -0.56, "asymmetry": 0.0}, "O": {"Vzz_1e21_V_per_m2": -1.99, "asymmetry": 0.0, "isotope": "17O", "quadrupole_coupling_size_MHz": 1.23, "highest_NQR_line_MHz": 0.37}}}, "ground_state": {"method": "r²SCAN", "program": "dft", "energy_above_hull_meV_per_atom": 56, "magnetic_order": "antiferromagnetic"}, "notes_on_the_results": {"notes": ["Among the atoms of Ti, Vzz lies along 5 different directions.", "At In, C and O, a coarser mesh of k-points may change the gradient by up to a quarter, or by 0.04 × 10²¹ V/m² where it is small.", "The gradients are those of the magnetic state, whose order, uneven filling of the orbitals or slight distortion can give a site a gradient or an asymmetry that the structure's symmetry forbids. Where it makes a site's atoms differ, the largest is given. Vzz runs from −7.70 to −5.94 at Ti. An NQR line leaves out the hyperfine field of that order, which would split it.", "The remaining notes are on the crystal's structure and ground state.", "DFT often gives a metal weak moments that the real one lacks, so this one's may not be real.", "In its magnetic order, a distortion strains the crystal by up to 2.4% and shifts atoms by up to 0.04 Å, which is averaged out in the structure that is given."]}, "run_times": {"this_property": ["r²SCAN single point with electric field gradients, 2 runs (20 atoms, spin-polarised): 94 s (294 k-points) and 2.6 min (640 k-points) on 16 vCPUs (Intel Xeon)."]}}